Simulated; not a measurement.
{"material": "amorphous SiO₂/largely crystalline HfO₂ with an oxide layer of 50% Ca and 50% La, at 3.6×10¹⁴ cations/cm²", "family": "thinner and thicker dipole layers between amorphous silica and largely crystalline hafnia", "design": {"dopant": "Ca", "codopant": "La", "share": 50, "cations": 4}, "added_cations_1e14_per_cm2": {"Ca": 1.81, "La": 1.81}, "method": "Learned potentials made this structure. NEP89 quenched the two films, and PET-MAD relaxed them, and then, with every mass set to 25 u, melted the middle of the stack at 5000 K, held it at 3200 K for 4.5 ps, cooled it to 1400 K in 9 ps and then to 100 K, and relaxed it. r²SCAN at 500 eV (PAW, Γ point, dipole correction) then relaxed it for up to 12 steps, towards 0.12 eV/Å. Atoms tagged 0 stayed where the potentials put them, and those tagged 2 moved as one body. The undoped stacks' and crystalline oxides' values were calculated beforehand in the DFT code, with the same PAW files. A threshold shift is the vacuum step of a blank, which is the same stack with a layer of HfO₂, less this stack's. The blank's layer has as many cations as this one. What HSE06 adds to the blank is taken from a blank with eight. No cell was tested for whether bonds still join the silica to the hafnia.", "check_against_measurements": "At this dose the method failed its check. With La, Al and Y, mean shifts from the blank were 0.165 V off, where predicting no shift gives 0.166, though the three came out in the measured order. From the stack with no layer, which wasn't the check's zero, they were 0.05 V off. The measured values were interpolated or scaled from other doses, and the other elements and quantities are unchecked at this one. No measured shift was compared for Ca. Measured with La alone, in other stacks: −55 mV for each 10¹⁴/cm² (Suarez-Segovia et al., IEEE Electron Device Letters), and −0.35 V from a cap of unknown dose (Sato et al., VLSI Symposium 2008).", "limits": "There is no silicon channel, gate metal or fixed charge, and the layer was put at the interface by hand. The potentials have no explicit long-range electrostatics. PET-MAD's energies favour large dipoles more than r²SCAN's do, so it probably exaggerates differences between layers. The slab's free faces can set its gap. The melt's height is fixed by an assumed volume for each oxide, which the added thickness mostly repeats.", "note": "This is one small glass. Its step scatters from glass to glass by 0.6 to 1.2 V, depending on the layer, so only the mean of many is a prediction. A state's shares are as the DFT code divides it among the atoms, and another division would give other shares.", "zero_of_the_shifts": "The blank only adds HfO₂ to HfO₂, which should shift nothing, yet its vacuum step lies 0.21 ± 0.05 V from that of the stack with no layer, for an unknown cause. So the zero of these shifts is unsure by about that much, and those from the blank were mostly more negative than the measured ones.", "threshold_shift_of_all_cells_V": {"mean": -0.35, "standard_error": 0.078, "cells": 127, "mean_from_the_stack_with_no_layer": -0.136}, "r2SCAN": {"vacuum_step_hafnia_less_silica_eV": -1.38, "slab_gap_eV": 4.108, "highest_filled_state_shares": {"O": 0.95, "Si": 0.0, "Hf": 0.04, "Ca": 0.0, "La": 0.0}, "lowest_empty_state_shares": {"O": 0.44, "Si": 0.01, "Hf": 0.41, "Ca": 0.0, "La": 0.14}, "threshold_shift_V": -0.191, "largest_force_left_eV_per_angstrom": 0.068, "dopants": {"Ca": {"effective_coordination_number": 4.63, "oxygen_bond_angstrom": 2.337, "share_of_its_oxygens_on_Si": 0.5, "share_of_its_oxygens_on_Hf": 0.62}, "La": {"effective_coordination_number": 4.74, "oxygen_bond_angstrom": 2.411, "share_of_its_oxygens_on_Si": 0.3, "share_of_its_oxygens_on_Hf": 0.8}}, "Si_O_Si_bridges": 41, "oxygens_on_one_Si": 14, "O_O_bonds": 0}, "structure_from_the_learned_potentials": {"cell_angstrom": [10.5, 10.5, 28.0], "elements": "O O O O O Si Si O O O O O O O Si O O Si O O O Si Si Si Si O O Si O O O Si O Si O O O O O O O Si O O O Si O Si O O Si Si O O Si O Si O O Si Si O O O Si O Si O O Si O Si Hf Hf Hf Hf Hf O O O O Hf O O Hf O Hf Hf Hf O O O O Hf O Hf O O O O O O O O O O O O O O O Hf Hf O Hf O Hf O O O Hf O Hf O O O O Hf O Hf O Hf Hf Hf O O O O O O O O O Hf O Ca O Ca La O La O O", "tags": "111011110011111000011110100010110000011011011000010000010010110001100001212121212122212122111222111222212211211212212212111122111111212212212211111111111", "positions_angstrom": [[4.404, 5.062, 14.117], [2.15, 7.487, 10.522], [2.047, 4.9, 10.217], [6.349, 4.383, 5.87], [6.953, 8.858, 9.526], [4.156, 5.102, 12.549], [1.632, 6.116, 11.279], [5.287, 5.908, 11.703], [3.03, 7.819, 6.222], [0.044, 4.913, 8.6], [10.482, 0.416, 9.872], [8.34, 3.356, 15.218], [0.466, 0.325, 12.424], [7.587, 4.702, 11.438], [2.496, 6.57, 17.679], [4.617, 9.996, 6.391], [5.6, 1.878, 5.876], [1.66, 4.864, 8.657], [2.139, 3.711, 7.624], [2.724, 5.914, 12.506], [7.604, 7.256, 11.558], [7.866, 3.123, 10.971], [2.422, 8.764, 9.563], [7.954, 4.515, 6.134], [6.715, 6.02, 10.948], [3.749, 8.804, 8.571], [10.024, 2.492, 7.556], [2.183, 3.877, 6.004], [6.535, 2.749, 10.13], [4.959, 3.397, 7.95], [1.755, 2.106, 11.012], [9.915, 2.802, 15.39], [3.728, 3.622, 5.574], [8.817, 10.15, 6.27], [9.662, 0.844, 5.539], [1.021, 2.878, 5.408], [1.15, 9.013, 8.569], [8.294, 2.213, 12.223], [6.501, 6.332, 9.37], [2.187, 6.271, 8.062], [0.194, 5.998, 11.942], [3.343, 2.246, 11.389], [5.723, 0.973, 8.349], [9.456, 8.507, 10.057], [2.353, 10.02, 10.646], [6.803, 7.678, 8.421], [1.872, 5.429, 5.595], [10.202, 9.527, 9.053], [5.679, 7.827, 7.252], [4.807, 9.192, 14.025], [5.149, 3.364, 6.322], [10.038, 2.383, 5.928], [9.385, 9.998, 7.772], [8.171, 4.303, 7.75], [5.798, 0.552, 6.767], [4.059, 1.99, 9.979], [9.48, 3.697, 8.498], [8.848, 3.365, 5.388], [1.758, 8.784, 14.025], [4.233, 8.568, 7.057], [7.998, 8.665, 10.792], [9.118, 3.154, 9.953], [7.244, 10.468, 6.387], [8.555, 5.945, 5.618], [9.135, 7.288, 6.337], [0.271, 3.8, 14.452], [5.351, 2.327, 9.117], [8.223, 7.359, 7.696], [0.26, 7.228, 6.515], [1.817, 6.752, 6.55], [8.934, 8.699, 5.536], [1.137, 0.609, 10.974], [1.022, 1.449, 22.176], [10.122, 4.885, 18.455], [3.617, 3.199, 21.091], [0.057, 8.85, 18.489], [8.865, 6.699, 21.068], [9.249, 3.16, 19.022], [2.5, 4.948, 20.795], [9.251, 6.683, 18.947], [7.745, 4.95, 20.783], [7.891, 6.662, 17.059], [4.987, 3.203, 22.564], [7.43, 10.193, 22.601], [6.282, 1.447, 22.187], [9.016, 10.103, 18.948], [3.618, 6.701, 21.088], [0.378, 8.464, 15.32], [8.863, 10.199, 21.067], [2.174, 3.196, 22.612], [3.548, 5.774, 16.687], [1.473, 5.399, 18.101], [5.221, 1.437, 16.821], [6.282, 4.949, 22.184], [10.232, 3.198, 22.543], [1.026, 4.946, 22.178], [0.272, 6.578, 14.906], [9.703, 1.286, 14.833], [3.61, 6.848, 18.9], [5.027, 1.455, 20.605], [5.027, 8.449, 20.604], [7.431, 6.699, 22.598], [2.172, 6.699, 22.604], [4.003, 10.06, 18.942], [7.746, 8.448, 20.78], [10.274, 1.452, 20.586], [1.138, 0.052, 18.814], [4.377, 8.512, 16.662], [10.275, 8.453, 20.588], [3.31, 0.392, 15.443], [3.635, 1.156, 12.521], [6.283, 8.446, 22.182], [3.123, 10.13, 13.663], [7.43, 3.2, 22.6], [1.026, 8.45, 22.175], [6.201, 4.078, 17.286], [3.615, 10.202, 21.087], [4.986, 10.202, 22.559], [9.204, 8.186, 16.874], [2.171, 10.2, 22.608], [5.254, 10.178, 15.762], [8.243, 1.382, 17.29], [6.911, 2.454, 16.352], [6.714, 9.324, 17.157], [10.233, 6.7, 22.542], [4.986, 6.7, 22.564], [3.724, 3.377, 18.874], [5.224, 8.522, 18.425], [6.177, 6.659, 18.225], [9.091, 0.505, 13.061], [9.099, 5.166, 16.827], [4.833, 4.942, 18.354], [8.863, 3.2, 21.068], [10.02, 1.346, 18.407], [2.499, 1.451, 20.793], [10.274, 4.947, 20.59], [10.467, 10.18, 16.744], [2.501, 8.453, 20.794], [5.025, 4.954, 20.605], [7.298, 6.629, 15.208], [10.23, 10.205, 22.541], [7.746, 1.448, 20.789], [1.553, 7.854, 17.264], [8.458, 10.1, 16.217], [9.23, 9.308, 14.422], [2.053, 5.132, 14.718], [0.172, 2.669, 16.883], [5.087, 6.954, 15.046], [3.079, 1.301, 17.882], [7.002, 0.58, 15.065], [9.154, 5.505, 13.725], [3.882, 3.652, 11.933], [8.009, 9.859, 11.83]]}, "structure_after_r2SCAN": {"cell_angstrom": [10.5, 10.5, 28.0], "elements": "O O O O O Si Si O O O O O O O Si O O Si O O O Si Si Si Si O O Si O O O Si O Si O O O O O O O Si O O O Si O Si O O Si Si O O Si O Si O O Si Si O O O Si O Si O O Si O Si Hf Hf Hf Hf Hf O O O O Hf O O Hf O Hf Hf Hf O O O O Hf O Hf O O O O O O O O O O O O O O O Hf Hf O Hf O Hf O O O Hf O Hf O O O O Hf O Hf O Hf Hf Hf O O O O O O O O O Hf O Ca O Ca La O La O O", "tags": "111011110011111000011110100010110000011011011000010000010010110001100001212121212122212122111222111222212211211212212212111122111111212212212211111111111", "positions_angstrom": [[4.575, 5.142, 14.062], [2.28, 7.521, 10.51], [2.079, 4.916, 10.209], [6.349, 4.383, 5.87], [6.951, 8.87, 9.52], [4.221, 5.149, 12.512], [1.732, 6.17, 11.245], [5.314, 6.011, 11.676], [3.03, 7.819, 6.222], [0.044, 4.913, 8.6], [10.518, 0.451, 9.797], [8.805, 3.572, 15.057], [0.35, 0.339, 12.339], [7.596, 4.746, 11.405], [3.052, 6.843, 17.525], [4.617, 9.996, 6.391], [5.6, 1.878, 5.876], [1.66, 4.864, 8.657], [2.139, 3.711, 7.624], [2.781, 5.938, 12.5], [7.622, 7.304, 11.557], [7.838, 3.164, 10.957], [2.434, 8.814, 9.559], [7.954, 4.515, 6.134], [6.748, 6.068, 10.935], [3.749, 8.804, 8.571], [10.024, 2.492, 7.556], [2.183, 3.877, 6.004], [6.5, 2.765, 10.138], [4.959, 3.397, 7.95], [1.756, 2.134, 11.074], [10.373, 2.952, 15.18], [3.728, 3.622, 5.574], [8.817, 10.15, 6.27], [9.662, 0.844, 5.539], [1.021, 2.878, 5.408], [1.15, 9.013, 8.569], [8.232, 2.285, 12.234], [6.513, 6.34, 9.359], [2.187, 6.271, 8.062], [0.263, 6.158, 11.834], [3.352, 2.322, 11.337], [5.723, 0.973, 8.349], [9.456, 8.537, 10.076], [2.354, 10.073, 10.628], [6.803, 7.678, 8.421], [1.872, 5.429, 5.595], [10.202, 9.527, 9.053], [5.679, 7.827, 7.252], [5.349, 9.329, 13.875], [5.149, 3.364, 6.322], [10.038, 2.383, 5.928], [9.385, 9.998, 7.772], [8.171, 4.303, 7.75], [5.798, 0.552, 6.767], [3.996, 2.039, 9.903], [9.48, 3.697, 8.498], [8.848, 3.365, 5.388], [2.209, 8.908, 13.87], [4.233, 8.568, 7.057], [7.997, 8.719, 10.792], [9.099, 3.151, 9.948], [7.244, 10.468, 6.387], [8.555, 5.945, 5.618], [9.135, 7.288, 6.337], [0.686, 3.964, 14.232], [5.339, 2.33, 9.107], [8.223, 7.359, 7.696], [0.26, 7.228, 6.515], [1.817, 6.752, 6.55], [8.934, 8.699, 5.536], [1.113, 0.64, 10.965], [1.6, 1.773, 22.028], [10.644, 5.226, 18.308], [4.195, 3.524, 20.943], [0.65, 9.166, 18.328], [9.443, 7.023, 20.92], [9.825, 3.486, 18.872], [3.079, 5.272, 20.648], [9.803, 6.992, 18.822], [8.324, 5.274, 20.635], [8.376, 6.958, 16.967], [5.566, 3.528, 22.416], [8.008, 10.518, 22.453], [6.86, 1.772, 22.039], [9.595, 10.419, 18.779], [4.196, 7.025, 20.94], [0.774, 8.667, 15.141], [9.441, 10.523, 20.919], [2.752, 3.521, 22.464], [4.139, 6.041, 16.583], [1.996, 5.641, 17.794], [5.751, 1.653, 16.574], [6.86, 5.273, 22.036], [10.81, 3.523, 22.395], [1.605, 5.271, 22.03], [0.62, 6.774, 14.822], [10.088, 1.437, 14.704], [4.113, 7.137, 18.773], [5.605, 1.78, 20.458], [5.606, 8.774, 20.456], [8.009, 7.023, 22.451], [2.751, 7.024, 22.457], [4.563, 10.355, 18.771], [8.325, 8.773, 20.632], [10.852, 1.777, 20.438], [1.692, 0.406, 18.609], [4.959, 8.679, 16.509], [10.853, 8.777, 20.44], [3.845, 0.507, 15.316], [3.802, 1.247, 12.43], [6.862, 8.771, 22.035], [3.616, 10.193, 13.566], [8.008, 3.524, 22.453], [1.604, 8.774, 22.028], [6.735, 4.332, 17.18], [4.194, 10.526, 20.939], [5.564, 10.526, 22.411], [9.731, 8.448, 16.804], [2.75, 10.524, 22.46], [5.798, 10.334, 15.595], [8.736, 1.684, 17.178], [7.404, 2.733, 16.236], [7.242, 9.596, 17.081], [10.811, 7.024, 22.394], [5.564, 7.025, 22.416], [4.272, 3.674, 18.733], [5.763, 8.793, 18.297], [6.729, 6.936, 18.199], [9.028, 0.598, 13.084], [9.521, 5.42, 16.741], [5.388, 5.237, 18.236], [9.442, 3.524, 20.92], [10.552, 1.68, 18.253], [3.077, 1.776, 20.645], [10.853, 5.272, 20.442], [11.022, 10.391, 16.555], [3.08, 8.777, 20.647], [5.603, 5.278, 20.457], [7.692, 6.85, 15.149], [10.808, 10.529, 22.393], [8.324, 1.773, 20.642], [2.102, 8.116, 17.118], [8.999, 10.354, 16.17], [9.553, 9.424, 14.385], [2.342, 5.284, 14.838], [0.678, 2.884, 16.658], [5.499, 7.082, 14.821], [3.644, 1.589, 17.701], [7.556, 0.731, 14.854], [9.451, 5.677, 13.659], [3.95, 3.718, 11.862], [7.996, 9.909, 11.837]]}, "run_times": ["melt and quench of 2 cells with the learned potential PET-MAD, 64 runs (153 atoms): 2,078 to 5,791 s each on 4 vCPUs (AMD EPYC, Intel Xeon).", "r²SCAN relaxation, 127 runs (153 atoms): 92 to 796 s each on 16 vCPUs (AMD EPYC, Intel Xeon).", "HSE06 single point, 4 runs (153 atoms): 467 to 1,190 s each on 16 vCPUs (AMD EPYC, Intel Xeon)."]}